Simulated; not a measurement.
{"formula": "CaVO3", "space_group": "Pnma", "property": "band gap and magnetic moments under pressure", "method": {"name": "r²SCAN+U (U = 1 eV on V), from cells of slightly less and more volume with the shape and atoms relaxed, at 0 K", "program": "dft", "known_error": "In our tests of r²SCAN on nine mostly stiff crystals without moments, the gap's dE/d ln V was on average 1.0 eV from the measured one and its dE/dP 7 meV per GPa, though a soft crystal's error per GPa can be many times that, and those tests say nothing of a magnet's slopes."}, "notes": ["The remaining notes are on the crystal's structure and ground state.", "r²SCAN+U can choose the wrong magnetic order, or give one to a crystal that really has none.", "A U can give moments to a compound with one d electron that really has none, as it does the metal SrVO₃, and VO₂, whose ions really pair."], "caution": "Some of these results are doubtful; see the notes after them.", "structure": {"cell": {"a": 5.304, "b": 7.666, "c": 5.296}, "sites": [["Ca", "4c", 0.036, 0.25, 0.4959], ["V", "4a", 0, 0, 0], ["O", "4c", 0.4849, 0.25, 0.5682], ["O", "8d", 0.2188, 0.5347, 0.7016]], "relaxed_in": "r²SCAN+U (U = 1 eV on V)", "starting_structure": "a calculated one from the Materials Project"}, "values": {"gap_slope_with_pressure_meV_per_GPa": -12.0, "gap_slope_with_log_volume_eV": 2.24, "least_direct_gap_slope_with_log_volume_eV": 0.32, "log_moment_slope_with_log_volume": 0.67, "hydrostatic_bulk_modulus_GPa": 186}, "ground_state": {"method": "r²SCAN+U", "program": "dft", "energy_above_hull_meV_per_atom": 0, "band_gap_eV": 0.35, "magnetic_order": "antiferromagnetic"}, "notes_on_the_results": {"notes": ["With 1% less and more volume (steps of 0.01 in ln V), and the shape and atoms relaxed, in the same magnetic order, the pressure changes by +1.91 and −1.81 GPa, which is a bulk modulus of 186 GPa. Each 1% of volume changes a by 0.29%, b by 0.37% and c by 0.34%.", "The r²SCAN+U gap changes by −23 meV when squeezed and by +22 meV when stretched, so dE/d ln V is 2.24 eV and dE/dP is −12.0 meV per GPa.", "The least direct gap changes by −3 meV when squeezed and by +3 meV when stretched, so its dE/d ln V is 0.32 eV and its dE/dP is −1.7 meV per GPa.", "The integral of the spin density's size, which is 0.22 μB per atom, changes by −0.67% when squeezed and by +0.66% when stretched, so d ln m/d ln V is 0.67.", "A slope of under 1 eV in the volume is within the method's error, so even its sign is unsure."]}, "run_times": {"this_property": ["r²SCAN+U relaxation in a fixed cell, 8 runs (20 atoms, 200 k-points, spin-polarised): from 29 s (1 step) to 5.0 min (7 steps) on 16 vCPUs (AMD EPYC), summing to 17 min.", "r²SCAN+U single point with band energies, 3 runs (20 atoms, 200 k-points, spin-polarised): from 22 s (bands at 68 k-points) to 56 s (bands at 55 k-points) on 16 vCPUs, summing to 1.9 min.", "Together these used 5.0 vCPU-hours."]}}